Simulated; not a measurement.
{"property": "capture of carriers at a defect's level", "host": "α-Al₂O₃", "formula": "Al2O3", "space_group": "R-3c", "defect": "Ca on a site of Al next to Y on a site of Al", "symbol": "Ca_Al–Y_Al", "level": "(+2/+1)", "series": ["Capture at the levels of Ca_Al–Y_Al in α-Al₂O₃", "Capture at the (+2/+1) level of Ca_Al in α-Al₂O₃, alone and with a neighbouring defect", "Capture at the (+2/+1) level of Y_Al in α-Al₂O₃, alone and with a neighbouring defect"], "method": "Every value is calculated by DFT, and not measured, in our plane-wave PAW DFT code. Each is under its method's name: the screened hybrid HSE06; DD-r²SCAN, which is r²SCAN with a share of 1/ε∞ = 0.322 of unscreened exact exchange; the middle-range hybrid HISS; or plain r²SCAN, whose gap is too narrow. The cell has 190 sites, on r²SCAN's lattice, with one mean-value k-point and smooth cutoffs centred on 510 eV (HSE06 and HISS) and 540 eV (DD-r²SCAN and r²SCAN). Each charge's start came from a search of many sites, shapes and spins in r²SCAN and HSE06, on an earlier build. HSE06 relaxed those starts. To find two states that a downhill path joins, one charge's structure is then given the other charge and relaxed. Each method relaxed both states at those spins, and followed each along the line through the minima, with closed shells kept unpolarised. Lower electronic states were searched for at both minima's structures, and not at the other points. The points take a looser SCF tolerance than the default, which moved a test's energy by under 0.2 meV. Where the carrier leaves its orbital on the defect, the difference of the two curves is extended as a straight line. Levels have Kumagai and Oba's correction (Phys. Rev. B 89, 195205), and count from that method's own band edges. The ions beyond the cell are added, as a second vibration that a point charge displaces, to the relaxation energies, Huang–Rhys factors, light, barriers and cross-sections. Cross-sections follow Alkauskas, Yan and Van de Walle (Phys. Rev. B 90, 075202), on each method's anharmonic curves. All take HSE06's electron–phonon coupling with the bands within 26 meV of the edge, uncorrected for the cell's charge, and a point charge's Sommerfeld factor at HSE06's harmonic mean mass. That analysis is by our own code. There is no spin–orbit coupling, dispersion term, vibrational entropy or narrowing of the gap by vibrations.", "lab_check": {"result": "This kind missed most of the marks that were set before it was compared with measurements. Only its levels passed. The figures are HSE06's, mostly for Si, Ge and GaN, and no gate oxide or silicon nitride was checked.", "levels": "Passed in HSE06 and DD-r²SCAN, and missed in the other two. 55 of 57 were found, and missed by 0.13 eV on average (10% of the gap), and by up to 0.67. DD-r²SCAN's missed by 0.13, HISS's by 0.18 and r²SCAN's by 0.28. Differences within a host missed by 0.14 eV, which is 90% of their mean size, though those over 0.2 eV had the right sign in 93% of pairs. The only three in oxides (Ga₂O₃ and ZnO) were all about 0.4 eV too shallow (34 to 71% of their depth). HSE06's gaps of GaN and AlN are 8% too narrow, and the other hybrids' 5 to 16% too wide. Oxides' gaps may be further off.", "relaxation_energies": "Missed. 20 were too large by 0.17 eV on average (53% of the measured mean), as an offset and not a factor, and the other hybrids' were larger still. In GaN about 0.07 eV of that comes from how the measured ones are defined. Changes within a host were good to 28%, and those over 0.1 eV had the right sign in 96% of pairs. Ten phonon energies were 37% too low, largely as they leave out the ions beyond the cell.", "light": "Missed. All 16 energies were too low, by 0.45 eV on average (17%; DD-r²SCAN's missed by 12% and HISS's by 11%) and by up to 1.3 in ZnO, though changes over 0.2 eV within a host all had the right sign. Ten widths in GaN were within 11% on average, but their order was unreliable.", "cross_sections": "Missed badly. 30 of 44 got a value. The 16 that release under three times their relaxation energy were off by a median factor of 10, and by up to 10⁵. The other 14 were off by a median factor of about 6,000, and by up to 10¹⁰ or more, nearly all too low, as were all 7 at attractive centres.", "barriers": "Missed. The cross-sections' own had a value for only 11, which missed by 0.02 eV on average, or as much as their size. Of the 16 classical barriers on the curves, 8 were under 0.1 eV, and the rest were 0.12 to 2.3 eV. So a high barrier or a small cross-section here doesn't show that the real capture is slow."}, "known_error": "A random sample, of 69 levels of 25 defects, was repeated in HSE06 in a cell about twice as large, at one k-point. In gaps over 2 eV the levels moved by 0.3% of the gap on average, the relaxation energies by 1.5% of their mean and the barriers by 5% of theirs. In narrower gaps those were 1.3%, 7% and 27%, the last mostly in a few cases. Cross-sections typically moved under twofold, but at worst by over 10⁵ (in Ge). By the later, fuller set of those repeats, about one in nine distances between the minima, and one in seven Huang–Rhys factors, moved by 10% or more. Searching 26 crossings in all coordinates changed their barriers by about 20% of their mean, and lowered 5 by over 0.1 eV. In a small cell, VASP's HSE06 repeated 172 sums of the two relaxation energies to 0.3% of their mean in the wider gaps, and to 0.5% in the narrower. In one more it ended in another electronic state, and was 55% higher. A barrier that rests on an extended curve is rough. Searching 61 defects again, with three times the random moves, found a lower state at 7 of their 183 stable charges (4%).", "definitions": "Q is the mass-weighted distance along the straight line from the higher charge's minimum (x = 0) to the lower's (x = 1). A charge's relaxation energy is its energy at the other's structure above its own minimum. Its phonon energy is from the cell's curvature along Q about that minimum, and its Huang–Rhys factor counts the phonons in its relaxation. A barrier on the curves is the least classical energy at which the two states meet, with the carrier at its band's edge. Tunnelling or a crossing off the line can make a real activation energy far lower, and a repulsive centre's field adds to it. Marcus's is (released − λ)²/4λ, for the mean relaxation energy λ, where the two are within twofold. A capture is inverted if it releases more than the final charge's relaxation energy. Light's energies are vertical ones, between the level and that band's edge. They're given where they lie in the gap and both charges keep the carrier on the defect, and don't show that it glows. A width is at half height, for a Gaussian. It takes one vibration along the line for all those in the cell, and so is narrower than they would give wherever soft and stiff ones both take part. A cross-section is for direct capture by many phonons alone, into one final structure, and is the coefficient over √(3kT/m), with the density-of-states mass. It leaves out capture through excited or hydrogen-like states, other vibrations, Auger capture and light, so a real one can be far larger. The carrier is taken to be in its band, though many oxides trap holes by themselves. A host's atom between the sites, with an empty site beside it, has sometimes just swung aside by about 1 Å, with its bonds whole. A small v is a vacancy.", "notes_with_values_in_HSE06_unless_they_name_another_method": ["Some of these results are doubtful; see the notes after them."], "band_gap_eV": {"HSE06": 8.11, "DD-r²SCAN": 10.15, "HISS": 9.45, "r²SCAN": 7.15}, "level_above_valence_band_eV": {"HSE06": 0.33, "DD-r²SCAN": 1.42, "HISS": 0.87, "r²SCAN": -0.38}, "distance_between_the_minima_u½Å": {"HSE06": 2.7, "DD-r²SCAN": 2.78, "HISS": 2.84, "r²SCAN": 2.41}, "longest_move_of_an_atom_Å": {"HSE06": 0.31, "DD-r²SCAN": 0.3, "HISS": 0.31, "r²SCAN": 0.28}, "part_of_each_relaxation_energy_from_ions_beyond_the_cell_eV": 0.39, "states": [{"charge": 2, "net_spin_μB": 3, "structure_in_HSE06": "One Ca lies 0.78 Å from a 6-fold site of Al, with 9 O at 2.05 to 2.86 Å. One Y lies 0.39 Å from a 6-fold site of Al, with 8 O at 2.07 to 2.96 Å. Those two atoms are 3.66 Å apart.", "relaxation_is_a_rough_one_from_an_extended_curve_in": "HSE06, HISS and r²SCAN", "relaxation_energy_eV": {"HSE06": 1.43, "DD-r²SCAN": 1.67, "HISS": 1.72, "r²SCAN": 0.55}, "phonon_energy_meV": {"HSE06": 36, "DD-r²SCAN": 39, "HISS": 38, "r²SCAN": 20}, "Huang_Rhys_factor": {"HSE06": 33.0, "DD-r²SCAN": 37.0, "HISS": 38.0, "r²SCAN": 12.0}}, {"charge": 1, "net_spin_μB": 2, "structure_in_HSE06": "One Ca lies 0.47 Å from a 6-fold site of Al, with 6 O at 2.05 to 2.51 Å. One Y lies 0.36 Å from a 6-fold site of Al, with 8 O at 2.07 to 3.03 Å. Those two atoms are 3.51 Å apart.", "relaxation_energy_eV": {"HSE06": 1.54, "DD-r²SCAN": 1.85, "HISS": 1.87, "r²SCAN": 0.86}, "phonon_energy_meV": {"HSE06": 41, "DD-r²SCAN": 42, "HISS": 42, "r²SCAN": 27}, "Huang_Rhys_factor": {"HSE06": 32.0, "DD-r²SCAN": 38.0, "HISS": 39.0, "r²SCAN": 21.0}}], "electron_capture": {"reaction": "Ca_Al–Y_Al(+2) + e⁻ → Ca_Al–Y_Al(+1)", "centre": "attractive", "energy_released_eV": {"HSE06": 7.79, "DD-r²SCAN": 8.73, "HISS": 8.58, "r²SCAN": 7.53}, "barrier_rests_on_an_extended_curve_in": "HSE06, DD-r²SCAN, HISS and r²SCAN", "barrier_on_the_curves_eV": {"HSE06": "over 2.5", "DD-r²SCAN": "over 2.5", "HISS": "over 2.5", "r²SCAN": "over 2.5"}, "Marcus's_barrier_eV": {"HSE06": "over 2.5", "DD-r²SCAN": "over 2.5", "HISS": "over 2.5", "r²SCAN": "over 2.5"}, "emitted_light_eV": {"HSE06": 6.25, "DD-r²SCAN": 6.88, "HISS": 6.71, "r²SCAN": 6.67}, "its_width_at_0_K_eV": {"DD-r²SCAN": 0.73, "HISS": 0.73, "r²SCAN": 0.58}, "doubts_on_the_cross_section": "In HSE06 the capture releases over three times its relaxation energy, where one vibration gives far too little, and other routes usually take over. The coupling was taken at a minimum beyond the stretch over which the curves follow one orbital, so it may be another orbital's. An attractive centre often captures much faster through its hydrogen-like states.", "direct_multiphonon_cross_section_at_300_K_cm²": {"HSE06": "under 1e-24", "DD-r²SCAN": "under 1e-24", "HISS": "under 1e-24", "r²SCAN": "under 1e-24"}, "in_HSE06": {"coupling_eV_per_u½Å": 0.012, "coupling_taken_at": "Ca_Al–Y_Al(+2)", "Sommerfeld_factor_at_300_K": 20.0}}, "hole_capture": {"reaction": "Ca_Al–Y_Al(+1) + h⁺ → Ca_Al–Y_Al(+2)", "centre": "repulsive", "energy_released_eV": {"HSE06": 0.33, "DD-r²SCAN": 1.42, "HISS": 0.87, "r²SCAN": -0.38}, "barrier_rests_on_an_extended_curve_in": "HSE06 and r²SCAN", "barrier_on_the_curves_eV": {"DD-r²SCAN": 0.01}, "Marcus's_barrier_eV": {"HSE06": 0.22, "DD-r²SCAN": 0.02, "HISS": 0.12, "r²SCAN": 0.42}, "absorbed_light_that_frees_the_carrier_eV": {"HSE06": 1.87, "DD-r²SCAN": 3.27, "HISS": 2.73, "r²SCAN": 0.48}, "doubts_on_the_cross_section": "The coupling was taken at a minimum beyond the stretch over which the curves follow one orbital, so it may be another orbital's.", "direct_multiphonon_cross_section_at_300_K_cm²": {"HSE06": 5.7e-21, "DD-r²SCAN": 1.4e-17, "HISS": 3.9e-19, "r²SCAN": "under 1e-24"}, "its_range_among_the_hybrids_in_decades": 3.4, "in_HSE06": {"coupling_eV_per_u½Å": 0.029, "coupling_taken_at": "Ca_Al–Y_Al(+2)", "Sommerfeld_factor_at_300_K": 0.0013, "coefficient_at_300_K_cm³_per_s": 4.5e-14, "cross_section_cm²": {"150 K": 2.6e-23, "450 K": 9e-20}, "its_activation_energy_near_300_K_eV": 0.19}}, "agreement_between_methods": {"the_level_lies": {"in the gap's lower half": "HSE06, DD-r²SCAN and HISS", "outside the gap": "r²SCAN"}, "the_lower_barrier_on_the_curves_is": {"the hole's": "HSE06, DD-r²SCAN, HISS and r²SCAN"}, "the_electron's_capture_is": {"inverted": "HSE06, DD-r²SCAN, HISS and r²SCAN"}, "the_hole's_capture_is": {"not inverted": "HSE06, DD-r²SCAN, HISS and r²SCAN"}, "range_of_λ_among_the_hybrids_as_percent_of_its_mean": 18}, "atoms_in_HSE06": {"orbital_that_takes_the_carrier": "By Löwdin's projections at x = 0.5 and one k-point, which can make like atoms differ, it has 61% on O14 (mostly p), 13% on O16 (mostly p) and 5% on O7 (mostly p), and 4% on the half of the atoms that is furthest from the defect.", "bonds_and_near_distances_that_change_most_Å_from_+2_to_+1": ["O14–Ca1 2.859 → 2.419", "O11–Ca1 2.623 → 2.940", "O10–Ca1 2.615 → 2.906", "O13–Ca1 2.767 → 2.987", "O12–Ca1 2.713 → 2.513", "Al1–O14 2.105 → 1.970"], "columns": "atom | place at x = 0, in Å from the defect's middle | move to x = 1, in Å | moments at x = 0 and 1, in μB | Bader charges likewise", "nearest_atoms": ["Ca1 | 1.10 -0.71 1.28 | 0.07 0.05 -0.30 | 0.03 0.03 | 1.55 1.55", "Y1 | -1.10 0.71 -1.28 | -0.01 0.01 -0.03 | 0.02 0.01 | 2.22 2.21", "O1 | 3.15 -0.69 1.33 | 0.02 -0.04 0.06 | 0.01 0.00 | -1.66 -1.67", "O2 | 0.29 1.19 1.29 | -0.01 -0.02 0.03 | 0.01 0.00 | -1.66 -1.67", "O3 | -0.33 2.57 -0.79 | 0.01 0.00 0.00 | 0.00 0.00 | -1.64 -1.65", "O4 | -3.11 0.68 -0.78 | 0.00 -0.01 0.01 | 0.00 0.00 | -1.65 -1.65", "O5 | -0.10 -2.44 1.46 | 0.05 0.06 -0.01 | 0.32 0.37 | -1.42 -1.37", "O6 | 0.06 -1.00 -0.75 | -0.10 -0.04 -0.08 | 0.28 0.20 | -1.39 -1.45", "O7 | 0.36 0.71 -3.02 | -0.03 0.01 -0.03 | 0.03 0.00 | -1.65 -1.67", "O8 | -1.95 -0.53 -3.01 | -0.02 0.00 -0.01 | 0.00 0.00 | -1.67 -1.67", "O9 | -1.89 2.09 -3.00 | -0.01 0.01 -0.01 | 0.01 0.01 | -1.67 -1.67", "O10 | 1.87 -2.04 3.40 | 0.01 -0.02 0.03 | 0.01 0.01 | -1.71 -1.71", "O11 | -0.39 -0.47 3.42 | -0.02 0.01 0.03 | 0.00 0.00 | -1.72 -1.73", "O12 | 2.01 -1.93 -0.97 | 0.03 -0.05 -0.01 | 0.58 0.61 | -1.19 -1.16", "O13 | 2.07 0.75 3.42 | 0.01 0.01 0.02 | 0.00 0.00 | -1.72 -1.72", "O14 | 1.94 0.84 -0.97 | -0.05 -0.13 0.10 | 0.72 0.01 | -1.05 -1.68", "Al1 | 1.26 -0.69 -2.25 | 0.00 0.06 0.06 | 0.01 0.01 | 2.59 2.59", "Al2 | 1.21 2.35 0.12 | 0.05 -0.13 -0.08 | 0.01 0.00 | 2.59 2.59", "O15 | -2.00 -3.35 1.23 | 0.04 0.02 0.03 | 0.52 0.47 | -1.25 -1.31", "O16 | 2.83 2.02 -2.94 | 0.02 0.02 -0.05 | 0.12 0.00 | -1.63 -1.72"]}, "curves_in_HSE06": {"columns": "x | Q in u½Å | the cell's energy in eV above its own minimum, of Ca_Al–Y_Al(+2) | of Ca_Al–Y_Al(+1). Brackets mark a point that the curve leaves out, as one charge's electrons are changing their state there or before it, and a dash one that wasn't obtained.", "points": ["-1.39 | -3.76 | 2.625 | –", "-1.05 | -2.84 | 1.420 | –", "-0.71 | -1.92 | 0.618 | –", "-0.37 | -0.99 | 0.157 | (1.587)", "0.00 | 0.00 | 0.000 | (1.145)", "0.25 | 0.68 | 0.067 | 0.720", "0.50 | 1.35 | 0.253 | 0.333", "0.75 | 2.03 | (0.512) | 0.087", "1.00 | 2.70 | (0.664) | 0.000", "1.32 | 3.57 | (0.836) | 0.159", "1.62 | 4.37 | (1.300) | 0.628", "1.89 | 5.12 | (2.098) | 1.437", "2.16 | 5.84 | (3.295) | 2.648"]}, "host_crystal": {"primitive_cell_Å": ["-4.7596 0.0000 0.0000", "2.3798 -4.1219 0.0000", "-2.3798 1.3740 4.3321"], "supercell_matrix": [[-2, -3, -1], [0, 2, -1], [3, 0, -1]], "nearest_image_Å": 12.7, "means_over_directions_in_r²SCAN": {"optical_permittivity": 3.1, "static_permittivity": 10.1, "mean_longitudinal_optical_phonon_meV": 108}, "masses_of_one_band_and_valley_in_HSE06": {"electron": {"density_of_states": 0.38, "harmonic_mean": 0.38}, "hole": {"density_of_states": 2.1, "harmonic_mean": 0.9}}}, "notes_on_the_results": {"notes_with_values_in_HSE06_unless_they_name_another_method": ["The search for starts, in HSE06 or r²SCAN, met a state well under its own lowest Ca_Al–Y_Al(+2), at this charge or another, in which the host had rearranged further or another defect had formed. That state wasn't taken as a start.", "The search for starts, in HSE06 or r²SCAN, met a state well under its own lowest Ca_Al–Y_Al(+1), at this charge or another, in which the host had rearranged further or another defect had formed. That state wasn't taken as a start.", "In HSE06 the carrier changes its orbital on the defect between the minima. The curves keep to one orbital, so barriers beyond that change are less sure.", "In r²SCAN the level lies outside the gap, so one of the two charges would give up its carrier to a band."]}, "run_times": ["HSE06 relaxation and search for lower electronic states in our DFT code, 3 runs (190 atoms): 33 to 39 s each on one H100.", "HSE06 in our DFT code: both charges' relaxations, the points of both curves, and the searches for lower electronic states (190 atoms): 258 s on one H100.", "HSE06 relaxation of the perfect supercell, and band edges in the primitive cell, in our DFT code (190 atoms): 22 s on one H200.", "HSE06 electron–phonon couplings with the band edges in our DFT code (190 atoms): 132 s on one H100.", "DD-r²SCAN in our DFT code: both charges' relaxations, the points of both curves, and the searches for lower electronic states (190 atoms): 306 s on one H100.", "DD-r²SCAN relaxation of the perfect supercell, and band edges in the primitive cell, in our DFT code (190 atoms): 14 s on one H200.", "HISS in our DFT code: both charges' relaxations, the points of both curves, and the searches for lower electronic states (190 atoms): 303 s on one H100.", "HISS relaxation of the perfect supercell, and band edges in the primitive cell, in our DFT code (190 atoms): 28 s on one H200.", "r²SCAN in our DFT code: both charges' relaxations, the points of both curves, and the searches for lower electronic states (190 atoms): 881 s on 32 vCPUs (Intel Xeon 6975P-C).", "r²SCAN relaxation of the perfect supercell, and band edges in the primitive cell, in our DFT code (190 atoms): 12 s on 32 vCPUs (AMD EPYC)."]}